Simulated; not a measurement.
{"material": "amorphous In₁₁Sn₇Se₅₂Te₃₀", "nominal_atomic_percent": {"In": 11.0, "Se": 52.0, "Sn": 7.0, "Te": 30.0}, "how_its_cells_were_made": "A learned potential (a NEP) cooled 6 melts of about 100 atoms (starting temperature 1200 K) at 0.7 to 2.1 K/ps, under 0.3 GPa, and another, PET-MAD, annealed them. VASP, in r²SCAN+rVV10 without spin, then relaxed each glass's atoms and volume at 0 K. The melts were cooled under a load, which was chosen to bring six trial glasses near their measured densities. So fast a quench leaves more disorder than a real glass has, and the composition may really crystallise or unmix.", "cell": "Number 6 of 6. One cell's values scatter about the glass's.", "atoms_in_the_cell": {"In": 12, "Se": 53, "Sn": 7, "Te": 30}, "structure": {"method": "A learned potential's quench, last relaxed in r²SCAN+rVV10 by our DFT code.", "cubic_cell_side_angstrom": 14.672, "positions_angstrom": {"In": [[0.48, 9.5, 8.88], [6.86, 6.78, 1.41], [7.81, 0.61, 5.92], [13.56, 12.93, 7.15], [2.77, 6.54, 1.19], [2.05, 8.15, 12.25], [0.49, 14.26, 4.18], [3.97, 1.02, 5.44], [9.59, 3.89, 1.24], [13.86, 5.26, 2.57], [1.17, 10.77, 4.89], [12.12, 12.35, 3.62]], "Se": [[4.14, 6.86, 11.17], [14.22, 12.77, 13.22], [0.51, 7.65, 2.56], [3.65, 8.92, 14.55], [13.26, 3.52, 4.49], [8.3, 8.56, 2.89], [10.2, 1.35, 13.2], [2.56, 0.74, 12.75], [4.7, 3.41, 4.83], [8.28, 2.33, 14.24], [7.36, 4.41, 2.69], [3.46, 14.13, 3.32], [0.26, 3.56, 11.11], [1.66, 4.12, 2.04], [12.33, 3.82, 0.77], [12.03, 10.9, 5.94], [1.6, 6.0, 5.67], [6.91, 0.39, 3.42], [6.21, 9.34, 5.91], [12.13, 14.22, 1.36], [7.83, 9.73, 9.44], [4.96, 5.13, 14.66], [1.1, 6.11, 13.76], [9.13, 6.31, 14.61], [11.79, 10.2, 1.51], [9.45, 2.03, 9.2], [0.06, 7.42, 10.39], [9.5, 13.87, 7.36], [11.85, 6.97, 3.61], [8.02, 3.23, 5.86], [1.44, 1.67, 5.78], [8.33, 4.46, 12.04], [5.67, 14.45, 14.51], [12.24, 0.35, 10.68], [10.04, 1.85, 3.23], [2.4, 10.51, 10.44], [1.42, 12.86, 6.43], [6.58, 1.44, 10.76], [0.82, 10.02, 13.83], [12.39, 7.14, 14.23], [5.69, 3.33, 1.32], [5.55, 14.66, 7.21], [1.47, 14.53, 9.9], [12.67, 14.51, 5.14], [13.39, 11.45, 9.41], [14.63, 11.84, 2.88], [0.33, 8.88, 6.42], [4.65, 6.69, 3.19], [12.75, 4.16, 8.51], [3.34, 10.26, 3.52], [9.45, 12.56, 3.48], [5.93, 8.36, 14.11], [0.38, 0.82, 1.88]], "Sn": [[10.57, 7.83, 1.47], [4.87, 14.36, 11.9], [12.73, 1.89, 2.53], [0.64, 12.35, 10.94], [2.2, 3.87, 4.54], [13.89, 8.84, 0.65], [10.72, 3.27, 11.26]], "Te": [[8.42, 7.32, 5.25], [13.68, 0.55, 12.71], [11.35, 2.23, 7.48], [5.65, 12.84, 3.41], [12.02, 7.24, 10.82], [8.47, 13.8, 12.46], [6.26, 11.72, 9.43], [10.12, 12.14, 13.93], [11.03, 9.8, 12.18], [3.98, 8.33, 5.05], [5.69, 11.93, 6.52], [5.46, 3.73, 11.03], [4.53, 5.68, 7.21], [4.75, 7.86, 8.91], [1.93, 3.75, 12.99], [9.55, 14.42, 1.74], [10.13, 10.84, 9.82], [1.65, 4.38, 9.08], [11.45, 7.96, 8.18], [3.59, 2.52, 9.24], [6.8, 3.96, 8.08], [10.23, 5.23, 4.63], [7.74, 10.35, 14.54], [9.54, 11.48, 6.46], [13.34, 6.15, 7.05], [8.7, 6.67, 10.8], [3.54, 0.99, 0.45], [13.94, 0.78, 8.68], [9.01, 5.86, 8.13], [6.29, 11.71, 12.54]]}}, "density": {"method": "The volume that VASP's r²SCAN+rVV10 gave after the learned potential's quench.", "known_error": "It was about 4% under the measured density in 32 chalcogenide glasses and films.", "g_per_cm3": 5.37}, "thermal_conductivity": {"method": "Calculated by the harmonic theory of Allen and Feldman, in r²SCAN+rVV10 without spin, by our plane-wave PAW DFT code. That relaxed the cell's atoms again at its volume, to 0.003 eV/Å, and found its force constants by perturbation theory, at 300 eV and Γ. They were interpolated to 4×4×4 wavevectors. The long-ranged forces of the Born charges are left out in this cell, where the filled and empty levels at that k-point, which may be a defect's, lie within 0.5 eV, and the levels there are smeared by 0.05 eV. A mode's diffusivity sums its couplings to the others by the heat flux, and we gave that sum's delta function a Gaussian's standard deviation of 0.31 meV, which is four spacings of the lower half of the modes. The modes have Bose–Einstein statistics, and the structure is frozen at every temperature. Anharmonicity, the long free paths of sound waves, any electrons' heat and a film's interfaces are left out.", "known_error": "It usually reads low, and it failed its check on changes. For about 35 chalcogenide glasses and films at room temperature, it gave a median of about 0.75 of the measured value, and 0.6 to 1.15 for eight in ten. Most bulk selenides read about 0.7, as did Ge₂Sb₂Te₅, the best-measured film, while one laboratory's films and two Te-rich glasses mostly read high. It followed the changes among bulk Ge–Ga–Se glasses, but among like tellurides it did worse than assuming none. Other temperatures are unchecked, and many such glasses soften or crystallise below 600 K.", "at_300_k_w_per_m_k": 0.157, "along_x_y_and_z_at_300_k_w_per_m_k": [0.168, 0.168, 0.136], "by_temperature_w_per_m_k": {"100 K": 0.145, "150 K": 0.152, "200 K": 0.155, "250 K": 0.156, "300 K": 0.157, "400 K": 0.158, "500 K": 0.158, "600 K": 0.158}}, "notes_on_the_results": {"remarks": ["1 of the 6 melts showed Bragg peaks at first, and ended amorphous only when cooled again, faster."]}, "run_times": ["r²SCAN+rVV10 relaxation, perturbation theory and Allen–Feldman sums in our DFT code (102 atoms): 3,010 s on 16 vCPUs (AMD EPYC)."]}